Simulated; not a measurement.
{"series": "the passivants of one O vacancy (at O113, a vacancy of O) in a stack of amorphous Al₂O₃ on amorphous InGaZn₄O₇, by the passivant", "what_changes": "the passivant", "about": "These values are gathered from the members' own records, and the series may have further members that aren't given here. A pair of members is compared in the methods that have both. The methods disagree on it if two put it in opposite orders, each by more than any stated margin, and it's otherwise too close to tell if one is within that margin. Signs are counted likewise. A percentage is null where the mean size is within the margin. Agreement between methods doesn't show that they're right.", "quantities": [{"quantity": "the binding energy against the free atoms or radicals, in eV, with the Fermi level at mid-gap in amorphous InGaZn₄O₇", "methods_and_checks": ["Plane-wave PAW DFT, with waves that fade out about a cutoff of 510 eV and end at 561, the one k-point (¼, ¼, ¼) and 0.01 eV of Gaussian smearing. The meta-GGA r²SCAN and the screened hybrid HSE06 each relaxed all the atoms, at a fixed lattice. The learned potential PET-MAD proposed the forms. Each defect is in its lowest held charge, and a group such as OH is whole unless a note says otherwise. A layer's band edges are calculated apart, in the same functional on a k-mesh, and lined up by the potential at its inner atoms. They are the bulk material's, and lack a thin layer's confinement, though a monolayer's are those of the lone sheet. A crystal's have r²SCAN's shift from spin–orbit coupling, which nothing else has, and a glass's lie in the tails of its bands. Against 10 measured activation energies of H₂'s reaction with dangling bonds and of the H's loss, with zero-point terms, HSE06 was 0.35 eV off on average (16% of their size). That missed our marks, but beat predicting no change between like cases. The others' mean misses were: HISS 0.36 eV (17%), r²SCAN 0.39 eV (18%). At the Si and Ge of a channel, its barriers counted from H₂ in the gas were on average 0.33 eV too low (21%), and its energies to free an H atom 0.48 eV too high (18%). Some of the measured barriers count from H₂ dissolved in the oxide, which could move that first error by 0.1 eV (6%) either way. Those are all in Si, SiGe, SiC or SiO₂, and no other material's, passivant's or step's energy was checked. r²SCAN's anharmonic X–H stretches were on average 2.6% from 12 measured ones, some of them on free surfaces. That failed our check, as it did no better between like cases than predicting no change. Against 10 measured levels of dangling bonds at Si and SiC under SiO₂, HSE06 was 0.58 eV off on average (28% of the gap). That failed our check, as it did no better between like cases than predicting no change. On Si its +1/0 levels were on average 0.31 eV too low (28%), and its 0/−1 levels 0.13 eV too high (12%). On SiC those of a C adatom over a second-layer C, which may not be the measured centre, were 2.01 eV too high (62%). Against 46 measured levels of main-group defects in bulk crystals, placed in the middle of such stacks' channels, HSE06 gave a value for 43, and was 0.13 eV off on average (7% of the gap). That missed our marks, but beat predicting no change between like cases. Against 24 measured levels of transition metals placed likewise, HSE06 was 0.18 eV off on average (13% of the gap). That passed our check. Against 9 measured levels in insulators, which are less surely assigned, HSE06 gave a value for 7, and was 0.54 eV off on average (8% of the insulator's calculated gap), mostly too low. That missed our marks, but beat predicting no change between like cases. Against 36 measured valence offsets at insulators, HSE06 was 0.73 eV off on average (36% of their size), mostly too low. That missed our marks, but beat predicting no change between like cases. HSE06's isotropic hyperfine couplings were a median of 22% from 9 measured ones. That missed our marks, but beat predicting no change between like cases."], "members": [{"member": "2 F", "note": "At mid-gap HSE06 has the charge +2 when bare, and 0 with the passivant.", "HSE06": 7.52, "HISS": 7.68, "r²SCAN": 8.89}, {"member": "2 H", "note": "At mid-gap HSE06 has the charge +2 when bare, and +4 with the passivant. In HSE06's charge +4 the passivant has left the vacancy's neighbours, and bonds only to O242 and O212. That charge's energies and levels are those of the open vacancy with the passivant beside it. With the passivant: In HSE06 these atoms have left their sites in the clean stack, by up to 2.2 Å: in charge +4, Al152 and O242; in charge +2, Al152; in charge +1 and 0, O271. The energies and levels of such a charge include that rearrangement.", "HSE06": 7.23, "HISS": 7.5, "r²SCAN": 6.46}, {"member": "F", "note": "At mid-gap HSE06 has the charge +2 when bare, and +1 with the passivant. With the passivant: In HSE06 these atoms have left their sites in the clean stack, by up to 1.8 Å: in charge +1, O242. The energies and levels of such a charge include that rearrangement.", "HSE06": 4.81, "HISS": 5.1, "r²SCAN": 5.34}, {"member": "H", "note": "At mid-gap HSE06 has the charge +2 when bare, and +3 with the passivant. In HSE06's charge +3 the passivant has left the vacancy's neighbours, and bonds only to O135. That charge's energies and levels are those of the open vacancy with the passivant beside it. In HSE06's charge +1 the passivant has left the vacancy's neighbours, and bonds only to O135. That charge's energies and levels are those of the open vacancy with the passivant beside it. With the passivant: In HSE06 these atoms have left their sites in the clean stack, by up to 1.8 Å: in charge +3, Zn58 and Al152; in charge +1, Al152. The energies and levels of such a charge include that rearrangement. With the passivant: In charge +1 the atoms ended in different forms in HSE06 and r²SCAN, so part of their difference is one of structure. With the passivant: In HSE06's charge +3 and +1 the stack has rebonded well beyond the defect, and an atom over 5 Å away has moved by over 1 Å. Its energy and levels include that rearrangement."}, {"member": "N", "note": "At mid-gap HSE06 has the charge +2 when bare, and +3 with the passivant. With the passivant: In HSE06 these atoms have left their sites in the clean stack, by up to 2.2 Å: in charge +5 and +4, N274, O135 and Al152; in charge +3 and +2, O135 and Al152. The energies and levels of such a charge include that rearrangement. With the passivant: In charge +5 and +1 the atoms ended in different forms in HSE06 and r²SCAN, so part of their difference is one of structure. ", "HSE06": 3.49, "HISS": 3.36, "r²SCAN": 3.17}]}, {"quantity": "the energy that passivation takes up, in eV, with atoms exchanged with their elements and the Fermi level at mid-gap in amorphous InGaZn₄O₇", "methods_and_checks": ["Plane-wave PAW DFT, with waves that fade out about a cutoff of 510 eV and end at 561, the one k-point (¼, ¼, ¼) and 0.01 eV of Gaussian smearing. The meta-GGA r²SCAN and the screened hybrid HSE06 each relaxed all the atoms, at a fixed lattice. The learned potential PET-MAD proposed the forms. Each defect is in its lowest held charge, and a group such as OH is whole unless a note says otherwise. A layer's band edges are calculated apart, in the same functional on a k-mesh, and lined up by the potential at its inner atoms. They are the bulk material's, and lack a thin layer's confinement, though a monolayer's are those of the lone sheet. A crystal's have r²SCAN's shift from spin–orbit coupling, which nothing else has, and a glass's lie in the tails of its bands. Against 10 measured activation energies of H₂'s reaction with dangling bonds and of the H's loss, with zero-point terms, HSE06 was 0.35 eV off on average (16% of their size). That missed our marks, but beat predicting no change between like cases. The others' mean misses were: HISS 0.36 eV (17%), r²SCAN 0.39 eV (18%). At the Si and Ge of a channel, its barriers counted from H₂ in the gas were on average 0.33 eV too low (21%), and its energies to free an H atom 0.48 eV too high (18%). Some of the measured barriers count from H₂ dissolved in the oxide, which could move that first error by 0.1 eV (6%) either way. Those are all in Si, SiGe, SiC or SiO₂, and no other material's, passivant's or step's energy was checked. r²SCAN's anharmonic X–H stretches were on average 2.6% from 12 measured ones, some of them on free surfaces. That failed our check, as it did no better between like cases than predicting no change. Against 10 measured levels of dangling bonds at Si and SiC under SiO₂, HSE06 was 0.58 eV off on average (28% of the gap). That failed our check, as it did no better between like cases than predicting no change. On Si its +1/0 levels were on average 0.31 eV too low (28%), and its 0/−1 levels 0.13 eV too high (12%). On SiC those of a C adatom over a second-layer C, which may not be the measured centre, were 2.01 eV too high (62%). Against 46 measured levels of main-group defects in bulk crystals, placed in the middle of such stacks' channels, HSE06 gave a value for 43, and was 0.13 eV off on average (7% of the gap). That missed our marks, but beat predicting no change between like cases. Against 24 measured levels of transition metals placed likewise, HSE06 was 0.18 eV off on average (13% of the gap). That passed our check. Against 9 measured levels in insulators, which are less surely assigned, HSE06 gave a value for 7, and was 0.54 eV off on average (8% of the insulator's calculated gap), mostly too low. That missed our marks, but beat predicting no change between like cases. Against 36 measured valence offsets at insulators, HSE06 was 0.73 eV off on average (36% of their size), mostly too low. That missed our marks, but beat predicting no change between like cases. HSE06's isotropic hyperfine couplings were a median of 22% from 9 measured ones. That missed our marks, but beat predicting no change between like cases."], "members": [{"member": "2 F", "note": "At mid-gap HSE06 has the charge +2 when bare, and 0 with the passivant.", "HSE06": -5.97, "HISS": -6.38, "r²SCAN": -7.18}, {"member": "2 H", "note": "At mid-gap HSE06 has the charge +2 when bare, and +4 with the passivant. In HSE06's charge +4 the passivant has left the vacancy's neighbours, and bonds only to O242 and O212. That charge's energies and levels are those of the open vacancy with the passivant beside it. With the passivant: In HSE06 these atoms have left their sites in the clean stack, by up to 2.2 Å: in charge +4, Al152 and O242; in charge +2, Al152; in charge +1 and 0, O271. The energies and levels of such a charge include that rearrangement.", "HSE06": -2.7, "HISS": -2.97, "r²SCAN": -1.79}, {"member": "F", "note": "At mid-gap HSE06 has the charge +2 when bare, and +1 with the passivant. With the passivant: In HSE06 these atoms have left their sites in the clean stack, by up to 1.8 Å: in charge +1, O242. The energies and levels of such a charge include that rearrangement.", "HISS": -4.46, "r²SCAN": -4.48}, {"member": "H", "note": "At mid-gap HSE06 has the charge +2 when bare, and +3 with the passivant. In HSE06's charge +3 the passivant has left the vacancy's neighbours, and bonds only to O135. That charge's energies and levels are those of the open vacancy with the passivant beside it. In HSE06's charge +1 the passivant has left the vacancy's neighbours, and bonds only to O135. That charge's energies and levels are those of the open vacancy with the passivant beside it. With the passivant: In HSE06 these atoms have left their sites in the clean stack, by up to 1.8 Å: in charge +3, Zn58 and Al152; in charge +1, Al152. The energies and levels of such a charge include that rearrangement. With the passivant: In charge +1 the atoms ended in different forms in HSE06 and r²SCAN, so part of their difference is one of structure. With the passivant: In HSE06's charge +3 and +1 the stack has rebonded well beyond the defect, and an atom over 5 Å away has moved by over 1 Å. Its energy and levels include that rearrangement."}, {"member": "N", "note": "At mid-gap HSE06 has the charge +2 when bare, and +3 with the passivant. With the passivant: In HSE06 these atoms have left their sites in the clean stack, by up to 2.2 Å: in charge +5 and +4, N274, O135 and Al152; in charge +3 and +2, O135 and Al152. The energies and levels of such a charge include that rearrangement. With the passivant: In charge +5 and +1 the atoms ended in different forms in HSE06 and r²SCAN, so part of their difference is one of structure. ", "HSE06": 1.41, "HISS": 1.32, "r²SCAN": 1.61}]}, {"quantity": "the level +2/+1 with the passivant, in eV over the valence edge of amorphous InGaZn₄O₇", "methods_and_checks": ["Plane-wave PAW DFT, with waves that fade out about a cutoff of 510 eV and end at 561, the one k-point (¼, ¼, ¼) and 0.01 eV of Gaussian smearing. The meta-GGA r²SCAN and the screened hybrid HSE06 each relaxed all the atoms, at a fixed lattice. The learned potential PET-MAD proposed the forms. Each defect is in its lowest held charge, and a group such as OH is whole unless a note says otherwise. A layer's band edges are calculated apart, in the same functional on a k-mesh, and lined up by the potential at its inner atoms. They are the bulk material's, and lack a thin layer's confinement, though a monolayer's are those of the lone sheet. A crystal's have r²SCAN's shift from spin–orbit coupling, which nothing else has, and a glass's lie in the tails of its bands. Against 10 measured activation energies of H₂'s reaction with dangling bonds and of the H's loss, with zero-point terms, HSE06 was 0.35 eV off on average (16% of their size). That missed our marks, but beat predicting no change between like cases. The others' mean misses were: HISS 0.36 eV (17%), r²SCAN 0.39 eV (18%). At the Si and Ge of a channel, its barriers counted from H₂ in the gas were on average 0.33 eV too low (21%), and its energies to free an H atom 0.48 eV too high (18%). Some of the measured barriers count from H₂ dissolved in the oxide, which could move that first error by 0.1 eV (6%) either way. Those are all in Si, SiGe, SiC or SiO₂, and no other material's, passivant's or step's energy was checked. r²SCAN's anharmonic X–H stretches were on average 2.6% from 12 measured ones, some of them on free surfaces. That failed our check, as it did no better between like cases than predicting no change. Against 10 measured levels of dangling bonds at Si and SiC under SiO₂, HSE06 was 0.58 eV off on average (28% of the gap). That failed our check, as it did no better between like cases than predicting no change. On Si its +1/0 levels were on average 0.31 eV too low (28%), and its 0/−1 levels 0.13 eV too high (12%). On SiC those of a C adatom over a second-layer C, which may not be the measured centre, were 2.01 eV too high (62%). Against 46 measured levels of main-group defects in bulk crystals, placed in the middle of such stacks' channels, HSE06 gave a value for 43, and was 0.13 eV off on average (7% of the gap). That missed our marks, but beat predicting no change between like cases. Against 24 measured levels of transition metals placed likewise, HSE06 was 0.18 eV off on average (13% of the gap). That passed our check. Against 9 measured levels in insulators, which are less surely assigned, HSE06 gave a value for 7, and was 0.54 eV off on average (8% of the insulator's calculated gap), mostly too low. That missed our marks, but beat predicting no change between like cases. Against 36 measured valence offsets at insulators, HSE06 was 0.73 eV off on average (36% of their size), mostly too low. That missed our marks, but beat predicting no change between like cases. HSE06's isotropic hyperfine couplings were a median of 22% from 9 measured ones. That missed our marks, but beat predicting no change between like cases."], "members": [{"member": "2 H", "note": "In HSE06 these two charges are never the lowest together. In HSE06's charge +4 the passivant has left the vacancy's neighbours, and bonds only to O242 and O212. That charge's energies and levels are those of the open vacancy with the passivant beside it. With the passivant: In HSE06 these atoms have left their sites in the clean stack, by up to 2.2 Å: in charge +4, Al152 and O242; in charge +2, Al152; in charge +1 and 0, O271. The energies and levels of such a charge include that rearrangement.", "HSE06": 3.85, "HISS": 4.42, "TASK": 3.71, "r²SCAN": 3.06}, {"member": "N", "note": "In HSE06 these two charges are never the lowest together. With the passivant: In HSE06 these atoms have left their sites in the clean stack, by up to 2.2 Å: in charge +5 and +4, N274, O135 and Al152; in charge +3 and +2, O135 and Al152. The energies and levels of such a charge include that rearrangement. With the passivant: In charge +5 and +1 the atoms ended in different forms in HSE06 and r²SCAN, so part of their difference is one of structure. ", "HSE06": 2.54, "HISS": 3.1, "TASK": 1.76, "r²SCAN": 1.59}], "agreement": {"margin": 0.05, "HISS against HSE06": {"on_each_member's_sign": {"agree": 2, "disagree": 0}, "on_each_pair's_order": {"agree": 1, "disagree": 0}, "mean_difference": 0.565, "mean_absolute_difference_as_percent_of_the_mean_size": 17.7, "mean_absolute_difference_in_changes_between_members_as_percent_of_their_mean_size": 0.8}, "TASK against HSE06": {"on_each_member's_sign": {"agree": 2, "disagree": 0}, "on_each_pair's_order": {"agree": 1, "disagree": 0}, "mean_difference": -0.46, "mean_absolute_difference_as_percent_of_the_mean_size": 14.4, "mean_absolute_difference_in_changes_between_members_as_percent_of_their_mean_size": 48.9}, "r²SCAN against HSE06": {"on_each_member's_sign": {"agree": 2, "disagree": 0}, "on_each_pair's_order": {"agree": 1, "disagree": 0}, "mean_difference": -0.87, "mean_absolute_difference_as_percent_of_the_mean_size": 27.2, "mean_absolute_difference_in_changes_between_members_as_percent_of_their_mean_size": 12.2}}}, {"quantity": "the level +1/0 with the passivant, in eV over the valence edge of amorphous InGaZn₄O₇", "methods_and_checks": ["Plane-wave PAW DFT, with waves that fade out about a cutoff of 510 eV and end at 561, the one k-point (¼, ¼, ¼) and 0.01 eV of Gaussian smearing. The meta-GGA r²SCAN and the screened hybrid HSE06 each relaxed all the atoms, at a fixed lattice. The learned potential PET-MAD proposed the forms. Each defect is in its lowest held charge, and a group such as OH is whole unless a note says otherwise. A layer's band edges are calculated apart, in the same functional on a k-mesh, and lined up by the potential at its inner atoms. They are the bulk material's, and lack a thin layer's confinement, though a monolayer's are those of the lone sheet. A crystal's have r²SCAN's shift from spin–orbit coupling, which nothing else has, and a glass's lie in the tails of its bands. Against 10 measured activation energies of H₂'s reaction with dangling bonds and of the H's loss, with zero-point terms, HSE06 was 0.35 eV off on average (16% of their size). That missed our marks, but beat predicting no change between like cases. The others' mean misses were: HISS 0.36 eV (17%), r²SCAN 0.39 eV (18%). At the Si and Ge of a channel, its barriers counted from H₂ in the gas were on average 0.33 eV too low (21%), and its energies to free an H atom 0.48 eV too high (18%). Some of the measured barriers count from H₂ dissolved in the oxide, which could move that first error by 0.1 eV (6%) either way. Those are all in Si, SiGe, SiC or SiO₂, and no other material's, passivant's or step's energy was checked. r²SCAN's anharmonic X–H stretches were on average 2.6% from 12 measured ones, some of them on free surfaces. That failed our check, as it did no better between like cases than predicting no change. Against 10 measured levels of dangling bonds at Si and SiC under SiO₂, HSE06 was 0.58 eV off on average (28% of the gap). That failed our check, as it did no better between like cases than predicting no change. On Si its +1/0 levels were on average 0.31 eV too low (28%), and its 0/−1 levels 0.13 eV too high (12%). On SiC those of a C adatom over a second-layer C, which may not be the measured centre, were 2.01 eV too high (62%). Against 46 measured levels of main-group defects in bulk crystals, placed in the middle of such stacks' channels, HSE06 gave a value for 43, and was 0.13 eV off on average (7% of the gap). That missed our marks, but beat predicting no change between like cases. Against 24 measured levels of transition metals placed likewise, HSE06 was 0.18 eV off on average (13% of the gap). That passed our check. Against 9 measured levels in insulators, which are less surely assigned, HSE06 gave a value for 7, and was 0.54 eV off on average (8% of the insulator's calculated gap), mostly too low. That missed our marks, but beat predicting no change between like cases. Against 36 measured valence offsets at insulators, HSE06 was 0.73 eV off on average (36% of their size), mostly too low. That missed our marks, but beat predicting no change between like cases. HSE06's isotropic hyperfine couplings were a median of 22% from 9 measured ones. That missed our marks, but beat predicting no change between like cases."], "members": [{"member": "2 H", "note": "In HSE06 these two charges are never the lowest together. In HSE06's charge +4 the passivant has left the vacancy's neighbours, and bonds only to O242 and O212. That charge's energies and levels are those of the open vacancy with the passivant beside it. With the passivant: In HSE06 these atoms have left their sites in the clean stack, by up to 2.2 Å: in charge +4, Al152 and O242; in charge +2, Al152; in charge +1 and 0, O271. The energies and levels of such a charge include that rearrangement.", "HSE06": 2.03, "HISS": 2.5, "TASK": 1.42, "r²SCAN": 1.25}, {"member": "N", "note": "In HSE06 these two charges are never the lowest together. With the passivant: In HSE06 these atoms have left their sites in the clean stack, by up to 2.2 Å: in charge +5 and +4, N274, O135 and Al152; in charge +3 and +2, O135 and Al152. The energies and levels of such a charge include that rearrangement. With the passivant: In charge +5 and +1 the atoms ended in different forms in HSE06 and r²SCAN, so part of their difference is one of structure. ", "HSE06": 1.03, "HISS": 1.4, "TASK": -0.03, "r²SCAN": -0.11}], "agreement": {"margin": 0.05, "HISS against HSE06": {"on_each_member's_sign": {"agree": 2, "disagree": 0}, "on_each_pair's_order": {"agree": 1, "disagree": 0}, "mean_difference": 0.42, "mean_absolute_difference_as_percent_of_the_mean_size": 27.5, "mean_absolute_difference_in_changes_between_members_as_percent_of_their_mean_size": 10.0}, "TASK against HSE06": {"on_each_member's_sign": {"agree": 1, "disagree": 0, "too_close_to_tell": 1}, "on_each_pair's_order": {"agree": 1, "disagree": 0}, "mean_difference": -0.835, "mean_absolute_difference_as_percent_of_the_mean_size": 54.6, "mean_absolute_difference_in_changes_between_members_as_percent_of_their_mean_size": 45.0}, "r²SCAN against HSE06": {"on_each_member's_sign": {"agree": 1, "disagree": 1}, "on_each_pair's_order": {"agree": 1, "disagree": 0}, "mean_difference": -0.96, "mean_absolute_difference_as_percent_of_the_mean_size": 62.7, "mean_absolute_difference_in_changes_between_members_as_percent_of_their_mean_size": 36.0}}}]}